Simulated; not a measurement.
{"formula": "Ti2W2C3", "space_group": "C2/m", "property": "plasma frequency and Fermi velocity", "method": {"name": "r²SCAN", "program": "The DFT code and BoltzTraP2 26.3.1", "known_error": "In our tests on 28 metals, its plasma frequencies missed the measured ones by 13% in the median and were mostly too high, most of all in the magnets Fe and FeSn, at 1.7 and 2.6 times the measured."}, "notes": ["BoltzTraP2 interpolated the bands from 787 irreducible k-points. The sums over the Fermi surface are at 300 K, without spin–orbit coupling. The plasma frequency is Drude's, unscreened. All electrons are taken to have one mean free path λ, which isn't calculated. Correlations that make electrons heavier are left out."], "structure": {"cell": {"a": 10.062, "b": 3.038, "c": 5.25, "beta": 101.19}, "sites": [["Ti", "4i", 0.3739, 0, 0.1255], ["W", "4i", 0.1291, 0, 0.3651], ["C", "2a", 0, 0, 0], ["C", "4i", 0.2518, 0, 0.7532]], "relaxed_in": "r²SCAN", "starting_structure": "a calculated one, made by putting other elements into a structure from the Materials Project or the Crystallography Open Database and relaxing it with the learned potential PET-OMat"}, "values": {"plasma_frequency_eV": 4.1, "rms_fermi_velocity_1e5_m_per_s": 4.75, "resistivity_times_mean_free_path_1e-16_ohm_m2": 14.8, "lowest_plasma_frequency_eV": 3.31, "highest_plasma_frequency_eV": 4.53, "resistivity_times_mean_free_path_along_best_axis_1e-16_ohm_m2": 12.4, "resistivity_times_mean_free_path_along_worst_axis_1e-16_ohm_m2": 21.2}, "ground_state": {"method": "r²SCAN", "program": "dft", "energy_above_hull_meV_per_atom": 57, "magnetic_order": "none"}, "notes_on_the_results": {"notes": ["The plasma frequency is 4.53 eV along b, 4.34 at 28° from [101] and 3.31 at 7° from [10−1], with a root mean square of 4.10. On their own k-mesh, these sums have 0.32 states per eV and atom at the Fermi level.", "The resistivity times λ is 12.4 × 10⁻¹⁶ Ω m² at 26° from [101], 13.2 along b and 21.2 at 9° from [10−1], with a harmonic mean of 14.8."]}, "run_times": {"this_property": ["r²SCAN single point with band energies, 3 runs (7 atoms, 648 k-points): from 9 s (bands at 262 k-points) to 9 s (bands at 320 k-points) on 16 vCPUs (AMD EPYC), summing to 27 s.", "BoltzTraP2, band interpolation and Boltzmann transport, 2 runs (7 atoms, 4 bands): 5 s (262 irreducible k-points) and 6 s (787 irreducible k-points) on 4 vCPUs (AMD EPYC).", "Together these used 7.9 vCPU-minutes."]}}